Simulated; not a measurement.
{"formula": "Ta5Mo4Co", "space_group": "P4/mmm", "property": "magnetic ground state among collinear orders", "method": {"name": "r²SCAN", "program": "dft", "known_error": "On metals of V to Ni other than oxides and halides in our tests, it told rightly whether a magnet has a net moment or is an antiferromagnet in 82 of 96, made strong magnets' net moments 14% too large on average, and gave moments to 13 of 22 that have no magnetic order. Its competing phases and elements may have used one too. Put on one zero, their energies agreed within 0.13 meV per atom in nine of ten, but about one magnetic run in fifty ended in another state."}, "notes": ["The moments are spins alone, and a site's is that within a sphere whose radius is about 0.4 of its atom's shortest bond.", "A label such as Mo2 counts that element's sites, in the structure's order.", "The values with spin–orbit coupling rest on a further run, with no atom moved and the spins started along c. All the others leave it out.", "The polarisation is averaged over about 0.1 eV.", "Moments that are too large can reverse the polarisation's sign, as they do in iron.", "r²SCAN puts the magnetic metals Cr, Fe and Co too low in energy beside many of their compounds, so one that has been made can seem unstable, most of all where that element is among its competing phases.", "In our tests r²SCAN made most magnetic metals' net moments too large, a few by over half. A weak moment can be several times too large, and even a large one may not be real."], "caution": "Some of these results are doubtful; see the notes after them.", "structure": {"cell": {"a": 3.203, "c": 15.828}, "sites": [["Ta", "1a", 0, 0, 0], ["Ta", "2g", 0, 0, 0.2044], ["Ta", "2g", 0, 0, 0.405], ["Mo", "2h", 0.5, 0.5, 0.1017], ["Mo", "2h", 0.5, 0.5, 0.3063], ["Co", "1d", 0.5, 0.5, 0.5]], "relaxed_in": "r²SCAN", "starting_structure": "a calculated one from the Alexandria database"}, "values": {"magnetic_order": "ferromagnetic", "kind_of_order_is_decided_in_this_method": false, "net_moment_μB_per_formula_unit": 1.22, "magnetisation_T": 0.088, "site_moments_μB": {"Mo2": -0.05, "Co": 1.56}, "spin_polarisation_at_fermi_level_percent": 20, "with_spin_orbit": {"sizes_of_spin_moments_μB": {"Co": 1.54}, "net_spin_moment_μB_per_formula_unit": 1.06}, "without_it_on_the_same_k_points": {"sizes_of_spin_moments_μB": {"Co": 1.54}, "net_spin_moment_μB_per_formula_unit": 1.06}, "list_of_orders": [{"order": "spins opposed in none of the Co–Co pairs at 3.20 Å, none at 4.53 Å and all at 15.83 Å", "energy_meV_per_magnetic_atom": -4.5}, {"order": "spins opposed in none of the Co–Co pairs at 3.20 Å, none at 4.53 Å and half at 15.83 Å", "energy_meV_per_magnetic_atom": -0.3}, {"order": "parallel spins", "energy_meV_per_magnetic_atom": 0}, {"order": "spins opposed in half of the Co–Co pairs at 3.20 Å, half at 4.53 Å and none at 15.83 Å", "energy_meV_per_magnetic_atom": 4.2}, {"order": "spins opposed in all of the Co–Co pairs at 3.20 Å, none at 4.53 Å and none at 15.83 Å", "energy_meV_per_magnetic_atom": 45}]}, "ground_state": {"method": "r²SCAN", "program": "dft", "energy_above_hull_meV_per_atom": 19}, "notes_on_the_results": {"notes": ["By their coarse meshes of k-points, the list's energies can be several meV off.", "The magnetic order is undecided, since the lowest states are too close to rank with confidence. One of them has opposed spins and no net moment, and the values are for another.", "This is the lowest state found from nine collinear starts. The list's distances and energies, per Co, are from rougher runs with fewer k-points, on the structure relaxed from parallel spins. With the full k-points, and relaxed only where that promised a gain, the best other state lies 0.1 meV per Co higher. The list leaves out further states, from +40 up.", "By our own fit to the orders' energies, the couplings compete. So a non-collinear order, which this search leaves out, may be lower."]}}